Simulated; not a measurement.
{"formula": "CrBr3", "space_group": "R-3", "property": "the optical frequencies, with the atoms that move in each", "method": {"name": "lattice dynamics at Γ, starting from the crystal as relaxed in optB86b-vdW", "program": "VASP 6.6.1", "run_in": "optB86b-vdW", "as_run": ["VASP calculated the vibrations at Γ from displacements in optB86b-vdW, for the relaxed crystal, in its magnetic order."], "in_general": "The harmonic frequencies at the zone centre of the primitive cell are calculated in the ground state's own method and magnetic order, for a metal or an insulator. They leave out the longitudinal shift, anharmonicity and the rest of the zone, so they can't show that a crystal is stable. Against 15 or more crystals' measurements, r²SCAN's and HSE06's highest frequency was typically 2 or 3% off, more if soft. Our DFT code gives the force constants, or VASP the forces on displaced atoms, from which our own scripts take them. The scripts impose the crystal's symmetry and the acoustic sum rule, and find the modes.", "caveats": ["It is sometimes given in P3, a subgroup of this structure's R-3."]}, "notes": ["VASP calculated the vibrations at Γ from displacements in optB86b-vdW, for the relaxed crystal, in its magnetic order."], "structure": {"cell": {"a": 6.324, "c": 18.248}, "sites": [["Cr", "6c", 0, 0, 0.1664], ["Br", "18f", -0.018, 0.3164, 0.0881]], "relaxed_in": "optB86b-vdW", "starting_structure": "a measured one from the Crystallography Open Database"}, "values": {"lowest_optical_vibration_at_Γ_in_cm⁻¹": 71, "highest_vibration_at_Γ_without_the_longitudinal_shift_in_cm⁻¹": 293}, "notes_on_the_results": {"notes": ["Optical vibrations at Γ in cm⁻¹, each with the element that has the largest share of its kinetic energy: 71 (×2, 100% Br), 83 (97% Br), 103 (100% Br), 109 (×2, 96% Br), 115 (75% Br), 137 (×2, 87% Br), 144 (×2, 97% Br), 152 (×2, 100% Br), 174 (100% Br), 176 (100% Br), 229 (75% Cr), 246 (×2, 78% Cr), 268 (×2, 84% Cr), 293 (79% Cr). In a polar crystal these are the transverse frequencies.", "Each element's frequency in cm⁻¹, if one of its atoms moved in every primitive cell, all in step, with the other atoms held, as a root mean square over sites and directions: Cr 235 and Br 133. The root mean square of all the frequencies at Γ, with the three acoustic ones as zero, is 165 cm⁻¹."]}, "run_times": {"this_calculation": ["VASP, optB86b-vdW forces in one displaced cell for Γ phonons, 8 runs (8 atoms, 100 k-points, spin-polarised): 4.2 to 7.0 min each on 16 vCPUs, summing to 41 min."]}}